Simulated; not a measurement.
{"step": "WCp2* + O* → W(cyclo[CCHCHCHCH])(Cp)* + OH*", "abbreviations": {"Cp": "cyclopentadienyl, C5H5"}, "face": "W(110)", "about": "Part of a network of reactions for the thermal atomic layer deposition of W on itself. The slab was cut from the crystal at rev-vdW-DF2's lattice (a = 3.172 Å), and is 6.7 Å thick, with its lowest 50% of atoms held. In rev-vdW-DF2's tests of this slab with Cl, CO and an adatom, a finer k-mesh than the energies' moved an energy of adsorption by up to 0.04 eV (2.1%), a wider cell (where the site was the same) by 0.010 eV (0.5%), and more held layers by 0.02 eV (0.8%), where the percentages are of those energies' mean size.", "method": "Plane-wave PAW DFT in our DFT code. rev-vdW-DF2 made the structures and vibrations, from starts that learned potentials proposed, and r²SCAN+rVV10, optB88-vdW and RPBE are single points on those structures. optB88-vdW is close kin to rev-vdW-DF2, so their agreement shows little, and RPBE has no dispersion, so it binds large fragments too weakly. A star marks what is adsorbed. Each fragment is alone in its cell on a clean face, where a film that grows is crowded and rough. Energies are electronic, with no zero-point energy unless they say so. The slab is W100, with its lowest 50 atoms held, in a cell of 1.78 nm² by 25 Å, with a dipole correction. Its k-mesh is 2×2 shifted for structures and 3×3 shifted for energies, which are extrapolated from a Gaussian smearing of 0.2 eV. Each energy had a search for lower electronic states. rev-vdW-DF2's also tested for a magnet, and the other methods have spin only where it found one. Wavenumbers are with the slab held still, so by the reduced mass the stretch of a bond to one of its atoms is too low, by up to about half where that atom is much the lighter. Reactants and products are each at their lowest found, and apart, from runs that aren't among those timed here. Atoms count as bonded within 1.22 times the sum of their covalent radii plus 0.1 Å, and hollows of different stacking aren't told apart.", "search": "The learned potential PET-MAD began 18 scans and 40 guesses with the bonds half made, and refined the lowest, which it also tried at 24 other places. Another learned potential climbed from 32 copies of the lowest tops. DFT tried 3 of the lowest paths, and a lower one may exist. Moves between sites and conformers are taken to be faster than the step. One calculator jumped between all these structures, which is the likely cause of any warning on its trajectory's energy.", "known_errors": ["Against 15 barriers of small molecules on Ru, Rh, Ir and NiAl, derived from measurements (three are those of functionals that match molecular beams, one of them RPBE), the mean absolute error was 0.41 eV (46% of the mean size) in rev-vdW-DF2, 0.50 (55%) in r²SCAN+rVV10, 0.35 (39%) in optB88-vdW and 0.16 (18%) in RPBE. On average rev-vdW-DF2 put the 7 from the gas 0.56 eV (77%) too low, the 5 splittings on the surface 0.29 eV (31%) too low and the 3 recombinations 0.28 eV (22%) too high. In rev-vdW-DF2, 29 differences between them of over 0.2 eV (0.87 on average) were 58% off, and 86% had the right sign. So rev-vdW-DF2 missed our pass mark (0.2 eV and 25%, with differences under 50% off and 85% right in sign). RPBE met it. Trends between faces are barely tested. No measured case had a halogen, a precursor or a large ligand, or was on Mo or a silicide.", "In all 26 whole reactions that were checked against tabulated enthalpies (of metal halides, carbonyls and RuO₄), all four methods put the way from the gaseous precursor to the film too far uphill, by a mean 1.6 to 1.9 eV a molecule (47% to 57% of the mean size). Their spread doesn't show this error, and how it's shared among the steps is unknown.", "A random 162 steps were searched again on PET-MAD alone, about three times as hard and from another seed. In rev-vdW-DF2 its top was over 0.1 eV lower (about 14% of a typical barrier) in 24, and that much higher in 11. Only 10 of the lower ones were converged saddles that lead to the products, and those were at most 0.5 eV lower.", "As a test of the program alone, VASP made r²SCAN+rVV10 single points on the same structures for 1099 steps of smaller fragments without spin. Its barriers differed from our DFT code's by a mean 0.004 eV (0.6% of their mean size), and by at most 0.03."], "outcome": "The top is a saddle that was converged on DFT's forces, with a negative curvature along its mode. DFT relaxations from its two sides gave the structures before and after it. Those could stop at 0.05 eV/Å, so either may be a shelf and no true minimum.", "top_above_the_reactants_eV": {"rev-vdW-DF2": 1.66, "r²SCAN+rVV10": 1.86, "optB88-vdW": 1.65, "RPBE": 1.75, "range": "0.21 eV, 12% of their mean size (0.21 eV without RPBE)"}, "reaction_energy_eV": {"rev-vdW-DF2": 0.56, "r²SCAN+rVV10": 0.61, "optB88-vdW": 0.48, "RPBE": 0.45, "range": "0.16 eV, 30% of their mean size (0.13 eV without RPBE)", "signs": "agree"}, "rates": {"about": "By transition-state theory, at kT/h over the highest in free energy of the top and the two sides, with no tunnelling, diffusion or count of equivalent paths. Where two fragments meet, a constant is per site, and is to be multiplied by both coverages. The adsorbate's atoms vibrate harmonically on a rigid slab, with imaginary modes and those under 50 cm⁻¹ raised to that, which understates the entropy of what is loosely bound.", "°C": [200, 300, 400], "forward": {"rev-vdW-DF2_zero_point_change_to_the_top_eV": -0.1, "rev-vdW-DF2_prefactor_over_the_top_at_300_°C_per_s": "1.8e+12", "log10_rate_constant_per_s": {"rev-vdW-DF2": [-4.5, -1.5, 0.6], "r²SCAN+rVV10": [-6.6, -3.3, -0.9], "optB88-vdW": [-4.3, -1.4, 0.6], "RPBE": [-5.4, -2.3, -0.1], "range": [2.3, 1.9, 1.5], "range_without_RPBE": [2.3, 1.9, 1.5]}}, "backward": {"rev-vdW-DF2_zero_point_change_to_the_top_eV": -0.15, "rev-vdW-DF2_prefactor_over_the_top_at_300_°C_per_s": "4.6e+11", "log10_rate_constant_per_s": {"rev-vdW-DF2": [1.5, 3.3, 4.5], "r²SCAN+rVV10": [0.0, 2.0, 3.5], "optB88-vdW": [0.8, 2.7, 4.0], "RPBE": [-0.6, 1.6, 3.1], "range": [2.1, 1.7, 1.4], "range_without_RPBE": [1.5, 1.3, 1.0]}}}, "in_rev-vdW-DF2": {"apart": {"WCp2*": "W to 4 W; C to 1 W (×4); C to 2 W; C to 3 W", "O*": "O to 3 W", "W(cyclo[CCHCHCHCH])(Cp)*": "W to 4 W; C to 1 W (×3); C to 2 W (×2)", "OH*": "O to 3 W"}, "along_the_path": {"before": {"eV_against_the_top_on_the_structures_mesh": -1.18, "parting_C14–H15_Å": 1.09, "forming_H15–O22_Å": 2.48, "bonded": "W to 4 W; C to 1 W (×3); C to 2 W (×2); O to 3 W"}, "top": {"eV_against_the_top_on_the_structures_mesh": 0.0, "parting_C14–H15_Å": 1.58, "forming_H15–O22_Å": 1.16, "bonded": "W to 4 W; C to 1 W (×3); C to 2 W (×2); O to 3 W"}, "after": {"eV_against_the_top_on_the_structures_mesh": -0.29, "parting_C14–H15_Å": 3.02, "forming_H15–O22_Å": 0.97, "bonded": "W to 4 W; C to 1 W (×3); C to 2 W (×2); O to 3 W"}}, "at_the_top": {"bonds_to_the_slab_Å": {"W1–W(s)": [2.61, 2.69, 2.79, 3.02], "C2–W(s)": [2.22], "C6–W(s)": [2.33], "C8–W(s)": [2.27, 2.42], "C10–W(s)": [2.36, 2.39], "C14–W(s)": [2.25], "O22–W(s)": [2.17, 2.18, 2.19]}, "own_bonds_Å": {"W1–C4": 2.21, "C2–C4": 1.51, "W1–C6": 2.37, "C4–C6": 1.49, "C6–C8": 1.53, "C2–C10": 1.51, "C8–C10": 1.5, "W1–C12": 2.35, "W1–C14": 2.27, "C12–C14": 1.46, "W1–C16": 2.34, "C14–C16": 1.46, "W1–C18": 2.45, "C16–C18": 1.42, "W1–C20": 2.47, "C12–C20": 1.42, "C18–C20": 1.42, "H15–O22": 1.16}, "bader_charge_e": -2.09, "bader_charges_e": {"W1": 0.8, "C2": -0.25, "C4": -0.22, "C6": -0.37, "C8": -0.34, "C10": -0.33, "C12": -0.15, "C14": -0.53, "C16": -0.15, "C18": -0.14, "C20": -0.11, "O22": -1.19}, "work_function_eV": {"clean": 5.04, "with_it": 4.19}, "d_band_centre_of_the_bonded_atoms_when_clean_eV": 0.01, "largest_move_of_a_slab_atom_Å": 0.22, "wavenumbers_cm-1": "1060i 64 78 110 149 156 173 191 200 244 252 269 299 323 340 356 371 401 448 503 531 566 629 678 706 747 773 785 795 818 822 832 839 867 884 894 907 926 940 982 983 1011 1026 1043 1050 1086 1126 1151 1154 1172 1208 1240 1257 1271 1330 1386 1396 2972 3001 3010 3017 3027 3097 3117 3128 3143", "structure_Å": "W1 0.00 0.00 2.09; C2 -3.26 -0.98 2.23; H3 -3.64 -1.86 2.75; C4 -2.04 -0.35 2.85; H5 -1.95 -0.60 3.92; C6 -2.06 1.09 2.51; H7 -1.69 1.83 3.23; C8 -3.48 1.41 2.02; H9 -3.90 2.29 2.51; C10 -4.26 0.13 2.01; H11 -5.21 0.08 2.55; C12 0.94 -1.86 3.16; H13 0.56 -2.86 2.97; C14 1.93 -1.17 2.34; H15 3.13 -2.09 1.85; C16 2.14 0.10 3.02; H17 2.86 0.86 2.72; C18 1.30 0.18 4.16; H19 1.22 1.03 4.84; C20 0.58 -1.03 4.25; H21 -0.16 -1.27 5.02; O22 3.96 -2.74 1.38; W(s) -1.08 -1.23 0.05; W(s) -1.87 1.45 0.21; W(s) 1.64 -1.09 0.11; W(s) 0.84 1.51 0.03; W(s) -3.77 -1.18 0.08; W(s) -4.66 1.43 0.08; W(s) 2.60 -3.74 0.02; W(s) 5.39 -3.75 0.05; W(s) 4.44 -1.11 0.00"}}, "notes": ["Whatever has over nine atoms other than H is in a wider cell than the rest. Each energy is taken against its own cell's clean slab."], "doubts": ["Some of these results are doubtful; see the notes after them."], "notes_on_the_results": {"doubts": ["WCp2* has a ring that lies on the slab, and holds its W by only one carbon, so it's well on the way to splitting.", "W(cyclo[CCHCHCHCH])(Cp)* has a ring that lies on the slab, and holds its W by only one carbon, so it's well on the way to splitting."]}, "run_times": ["a search for a fragment's poses with the learned potential PET-MAD (121 atoms): 805 s on 16 vCPUs (AMD EPYC).", "a search for a step's saddles with the learned potential PET-MAD (122 atoms): 2,170 s on 16 vCPUs (AMD EPYC).", "rev-vdW-DF2 search for a saddle and its ends in our DFT code, with the learned potential PET-MAD choosing the steps, 2 runs (122 atoms): 1,390 to 2,488 s each on 16 vCPUs (Intel Xeon).", "rev-vdW-DF2 relaxation of a slab in our DFT code (100 atoms): 89 s on 16 vCPUs (AMD EPYC).", "rev-vdW-DF2 single point on a slab in our DFT code, with a search for lower electronic states, 3 runs (100 to 122 atoms): 66 to 1,211 s each on 16 vCPUs (AMD EPYC, Intel Xeon).", "r²SCAN+rVV10 single point on a slab in our DFT code, with a search for lower electronic states, 2 runs (100 to 122 atoms): 307 to 385 s each on 16 vCPUs (AMD EPYC).", "optB88-vdW single point on a slab in our DFT code, with a search for lower electronic states, 2 runs (100 to 122 atoms): 130 to 217 s each on 16 vCPUs (AMD EPYC, Intel Xeon).", "RPBE single point on a slab in our DFT code, with a search for lower electronic states, 2 runs (100 to 122 atoms): 159 to 581 s each on 16 vCPUs (Intel Xeon).", "searches for saddles and their ends with a learned potential, and not DFT (122 atoms): 24 s on one shared H100.", "rev-vdW-DF2 force constants of an adsorbate by finite differences in our DFT code, 4 runs (122 atoms): 1,350 to 1,981 s each on 16 vCPUs (AMD EPYC, Intel Xeon)."]}